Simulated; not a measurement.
{"formula": "Ca2InNbO6", "space_group": "P2_1/c", "property": "phonon spectrum", "method": {"name": "harmonic phonons by finite displacements in r²SCAN", "program": "The DFT code for the forces and phonopy 4.13 for the interpolation, with our own scripts for the force constants and sums", "known_error": "In our tests of r²SCAN on insulators without moments, the highest optical frequency at Γ, without any longitudinal shift, was typically 1.3% from the measured one (91 crystals) and the entropy at 298 K 1.2% (62), with nine in ten within about 6 and 4%, but one soft polar mode was 30% too low."}, "notes": ["The force constants are from frozen waves at 8 distinct wavevectors, on a superlattice that is at least 11 Å across.", "The LO–TO splitting is from Born charges and ε∞ found by perturbation theory with r²SCAN.", "The sums over the modes are given whether or not the crystal survives to each temperature, and leave out anharmonicity and thermal expansion.", "An instability between the calculated wavevectors could be missed, as could a weak one to a uniform strain.", "The Debye temperature is that of a Debye spectrum with the same mean frequency, and can lie far from the usual one, which rests on the sound waves.", "The dispersion's lines are in the reciprocal axes of the conventional cell, and run from Γ up to the wave that doubles the primitive cell. A point with * is interpolated, which is least sure for the lowest branches, and can make a real mode imaginary. At ζ = 0 the longitudinal modes have their shift for that direction.", "Wavevectors q are in the reciprocal axes of the conventional cell.", "The remaining notes are on the crystal's structure and ground state.", "In a wide-gap oxide of Ti, V, Nb, Ta, Mo or W, the gap in r²SCAN is typically 0 to 15% below the measured edge of absorption, by our tests."], "structure": {"cell": {"a": 5.512, "b": 5.722, "c": 9.634, "beta": 124.74}, "sites": [["Ca", "4e", 0.2327, 0.0552, 0.7473], ["In", "2a", 0, 0, 0], ["Nb", "2d", 0.5, 0, 0.5], ["O", "4e", 0.1564, 0.1897, 0.4486], ["O", "4e", 0.2547, 0.7123, 0.4403], ["O", "4e", 0.3669, 0.0407, 0.2609]], "relaxed_in": "r²SCAN", "starting_structure": "a calculated one from the Open Quantum Materials Database"}, "values": {"has_imaginary_modes": false, "highest_frequency_cm-1": 775, "optical_frequencies_at_gamma_cm-1": [96, 104, 126, 134, 136, 145, 148, 162, 163, 167, 186, 190, 190, 195, 201, 201, 205, 206, 218, 225, 251, 251, 261, 262, 266, 271, 291, 298, 301, 311, 321, 323, 338, 340, 354, 371, 374, 382, 410, 420, 434, 439, 440, 462, 469, 513, 525, 530, 530, 539, 552, 559, 570, 575, 692, 762, 774], "frequencies_at_zone_boundary_cm-1": {"q = (0, 0, 1/2)": [73, 73, 80, 80, 116, 116, 139, 139, 151, 151, 172, 172, 176, 176, 182, 182, 198, 198, 203, 203, 222, 222, 234, 234, 255, 255, 265, 265, 278, 278, 309, 309, 322, 322, 344, 344, 355, 355, 363, 363, 420, 420, 429, 429, 452, 452, 458, 458, 522, 522, 534, 534, 544, 544, 572, 572, 712, 712, 770, 770], "q = (1/2, 1/2, 1/2)": [83, 83, 96, 96, 118, 118, 128, 128, 143, 143, 143, 143, 158, 158, 185, 185, 203, 203, 207, 207, 213, 213, 235, 235, 258, 258, 264, 264, 289, 289, 309, 309, 311, 311, 366, 366, 367, 367, 393, 393, 399, 399, 403, 403, 467, 467, 472, 472, 523, 523, 544, 544, 553, 553, 574, 574, 696, 696, 762, 762], "q = (1/2, 0, 1/2)": [96, 96, 104, 104, 118, 118, 126, 126, 132, 132, 140, 140, 178, 178, 191, 191, 209, 209, 217, 217, 222, 222, 231, 231, 248, 248, 265, 265, 288, 288, 301, 301, 326, 326, 343, 343, 351, 351, 372, 372, 392, 392, 415, 415, 457, 457, 481, 481, 490, 490, 536, 536, 553, 553, 580, 580, 719, 719, 770, 770], "q = (0, 1/2, 0)": [97, 97, 101, 101, 117, 117, 131, 131, 143, 143, 161, 161, 173, 173, 187, 187, 191, 191, 208, 208, 225, 225, 236, 236, 262, 262, 280, 280, 285, 285, 307, 307, 328, 328, 335, 335, 350, 350, 377, 377, 406, 406, 414, 414, 452, 452, 467, 467, 502, 502, 528, 528, 553, 553, 587, 587, 723, 723, 768, 768], "q = (0, 1/2, 1/2)": [99, 99, 99, 99, 120, 120, 124, 124, 140, 140, 140, 140, 189, 189, 194, 194, 212, 212, 214, 214, 234, 234, 234, 234, 257, 257, 274, 274, 280, 280, 306, 306, 318, 318, 334, 334, 350, 350, 374, 374, 393, 393, 423, 423, 447, 447, 474, 474, 480, 480, 502, 502, 573, 573, 588, 588, 730, 730, 770, 770], "q = (1/2, 0, 0)": [99, 101, 105, 107, 107, 114, 115, 125, 137, 137, 141, 150, 168, 180, 189, 194, 198, 207, 208, 216, 224, 240, 245, 245, 248, 253, 258, 267, 268, 274, 305, 314, 329, 331, 334, 334, 354, 355, 357, 369, 378, 388, 416, 422, 443, 464, 480, 486, 488, 491, 495, 503, 568, 570, 574, 595, 724, 729, 772, 773], "q = (1/2, 1/2, 0)": [106, 106, 110, 110, 122, 122, 125, 125, 135, 135, 140, 140, 159, 159, 175, 175, 195, 195, 208, 208, 217, 217, 238, 238, 265, 265, 276, 276, 293, 293, 309, 309, 329, 329, 354, 354, 363, 363, 381, 381, 400, 400, 401, 401, 462, 462, 472, 472, 503, 503, 551, 551, 559, 559, 571, 571, 705, 705, 764, 764]}, "dispersion_cm-1": {"(ζ, 0, 0)": {"ζ = 0": [0, 0, 0, 96, 107, 126, 134, 136, 148, 149, 162, 163, 167, 186, 190, 190, 195, 201, 205, 205, 218, 225, 251, 251, 256, 261, 266, 266, 271, 291, 298, 302, 311, 321, 323, 340, 344, 371, 371, 382, 410, 420, 434, 439, 440, 462, 469, 474, 513, 525, 530, 535, 539, 553, 559, 571, 692, 735, 762, 774], "ζ = 1/4*": [67, 76, 99, 108, 116, 122, 127, 127, 141, 147, 147, 154, 166, 175, 186, 190, 192, 197, 207, 210, 223, 233, 236, 253, 254, 260, 268, 268, 270, 291, 306, 307, 315, 321, 330, 342, 354, 362, 365, 375, 397, 402, 419, 424, 455, 460, 475, 483, 493, 500, 511, 531, 554, 559, 563, 582, 711, 733, 764, 775], "ζ = 1/2": [99, 101, 105, 107, 107, 114, 115, 125, 137, 137, 141, 150, 168, 180, 189, 194, 198, 207, 208, 216, 224, 240, 245, 245, 248, 253, 258, 267, 268, 274, 305, 314, 329, 331, 334, 334, 354, 355, 357, 369, 378, 388, 416, 422, 443, 464, 480, 486, 488, 491, 495, 503, 568, 570, 574, 595, 724, 729, 772, 773]}, "(0, ζ, 0)": {"ζ = 0": [0, 0, 0, 96, 104, 129, 135, 136, 145, 148, 162, 163, 167, 186, 189, 195, 199, 201, 205, 206, 210, 218, 225, 251, 261, 261, 262, 271, 273, 291, 301, 311, 312, 321, 338, 339, 354, 371, 374, 382, 396, 420, 434, 438, 439, 440, 469, 470, 513, 525, 530, 530, 552, 557, 569, 575, 692, 736, 762, 774], "ζ = 1/4*": [57, 59, 103, 111, 114, 121, 129, 131, 141, 144, 154, 162, 170, 175, 181, 187, 187, 197, 203, 212, 218, 223, 243, 249, 253, 259, 267, 276, 285, 290, 307, 311, 316, 321, 339, 342, 355, 356, 361, 393, 397, 411, 423, 429, 446, 447, 469, 469, 507, 512, 523, 530, 553, 556, 582, 582, 703, 733, 763, 774], "ζ = 1/2": [97, 97, 101, 101, 117, 117, 131, 131, 143, 143, 161, 161, 173, 173, 187, 187, 191, 191, 208, 208, 225, 225, 236, 236, 262, 262, 280, 280, 285, 285, 307, 307, 328, 328, 335, 335, 350, 350, 377, 377, 406, 406, 414, 414, 452, 452, 467, 467, 502, 502, 528, 528, 553, 553, 587, 587, 723, 723, 768, 768]}, "(0, 0, ζ)": {"ζ = 0": [0, 0, 0, 96, 116, 126, 134, 136, 148, 162, 163, 165, 167, 186, 190, 190, 195, 201, 205, 205, 218, 225, 251, 251, 251, 261, 263, 266, 271, 293, 298, 302, 311, 321, 323, 340, 354, 371, 373, 382, 410, 419, 434, 439, 440, 445, 462, 469, 513, 525, 530, 534, 539, 559, 571, 573, 692, 728, 762, 774], "ζ = 1/4*": [40, 43, 75, 93, 105, 119, 130, 142, 147, 161, 163, 175, 177, 181, 188, 188, 192, 195, 203, 209, 215, 221, 241, 251, 252, 259, 261, 268, 268, 291, 304, 304, 315, 322, 328, 343, 353, 365, 368, 375, 414, 418, 433, 436, 442, 450, 459, 467, 517, 524, 531, 537, 538, 554, 571, 572, 698, 724, 765, 774], "ζ = 1/2": [73, 73, 80, 80, 116, 116, 139, 139, 151, 151, 172, 172, 176, 176, 182, 182, 198, 198, 203, 203, 222, 222, 234, 234, 255, 255, 265, 265, 278, 278, 309, 309, 322, 322, 344, 344, 355, 355, 363, 363, 420, 420, 429, 429, 452, 452, 458, 458, 522, 522, 534, 534, 544, 544, 572, 572, 712, 712, 770, 770]}}, "density_of_states": {"bin_width_cm-1": 40, "percent_of_modes": [0, 1, 8, 10, 9, 9, 9, 8, 7, 6, 5, 6, 4, 5, 4, 0, 0, 2, 1, 3]}, "mean_frequency_cm-1": 329, "mean_frequency_by_element_cm-1": {"Ca": 208, "In": 181, "Nb": 253, "O": 406}, "debye_temperature_of_the_mean_frequency_K": 630, "widest_gap_cm-1": 97, "branch_groups": [{"branches": 56, "range_cm-1": [0, 595], "kinetic_energy_percent": {"O": 58, "Ca": 21, "In": 11, "Nb": 10}}, {"branches": 2, "range_cm-1": [692, 736], "kinetic_energy_percent": {"O": 91}}, {"branches": 2, "range_cm-1": [762, 775], "kinetic_energy_percent": {"O": 99}}], "zero_point_energy_meV_per_atom": 61.1, "vibrational_free_energy_meV_per_atom": {"50 K": 61, "100 K": 60, "200 K": 50, "298 K": 33, "600 K": -56, "1000 K": -231}, "vibrational_entropy_J_per_K_mol_atoms": {"50 K": 1.0, "100 K": 4.6, "200 K": 13.1, "298 K": 20.3, "600 K": 35.6, "1000 K": 47.9}, "isochoric_heat_capacity_J_per_K_mol_atoms": {"50 K": 2.7, "100 K": 8.4, "200 K": 16.1, "298 K": 19.8, "600 K": 23.4, "1000 K": 24.4}, "isochoric_specific_heat_at_298_K_J_per_g_K": 0.517, "mean_on_site_force_constant_N_per_m": {"Ca": 121, "In": 277, "Nb": 456, "O": 184}, "rms_displacement_along_one_axis_at_298_K_Å": {"Ca": 0.086, "In": 0.061, "Nb": 0.058, "O": 0.085}, "rms_displacement_along_one_axis_at_0_K_Å": {"Ca": 0.049, "In": 0.032, "Nb": 0.031, "O": 0.058}, "rms_displacement_by_axis_at_298_K_Å": {"Ca": {"a": 0.084, "b": 0.079, "c": 0.091}, "In": {"a": 0.062, "b": 0.059, "c": 0.06}, "Nb": {"a": 0.059, "b": 0.057, "c": 0.058}, "O": {"a": 0.083, "b": 0.083, "c": 0.086}}}, "ground_state": {"method": "r²SCAN", "program": "dft", "energy_above_hull_meV_per_atom": 0, "magnetic_order": "none"}, "notes_on_the_results": {"notes": ["The optical frequencies at Γ are without the shift of the longitudinal modes, which takes none above the highest.", "The zone's boundary is listed only where a wave doubles the cell. The softest mode there has 34% of its kinetic energy on In, 25% on Nb, 24% on O and 18% on Ca, and moves the atoms mostly along a."]}, "run_times": {"this_property": ["r²SCAN single point, 37 runs (20 atoms, 32 k-points): 12 to 22 s each on 4 vCPUs (AMD EPYC), summing to 9.8 min.", "r²SCAN single point, 108 runs (40 atoms, 16 k-points): 9 to 16 s each on 16 vCPUs (AMD EPYC), summing to 21 min.", "r²SCAN DFPT permittivity and Born charges with their ground state (20 atoms, 36 k-points, further k-points of its own for the field's response): 17 s on 16 vCPUs (AMD EPYC).", "phonopy, phonon spectrum and thermal properties from given force constants (20 atoms): 13 s on 4 vCPUs (Intel Xeon).", "phonopy, phonon density of states from given force constants (20 atoms): 4 s on 4 vCPUs (Intel Xeon).", "phonopy, phonon dispersion from given force constants (20 atoms): 2 s on 4 vCPUs (Intel Xeon).", "Together these used 6.4 vCPU-hours."]}}